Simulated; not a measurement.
{"formula": "Ta6O13(TeO3)2", "space_group": "P6_3/m", "property": "point defect", "of": {"defect": "Ta on Te's site"}, "method": {"name": "HSE06 supercell at one k-point, with the atoms held where r²SCAN+rVV10 left them after a search in PBEsol, and corrected for its size", "program": "VASP 6.6.1, with our DFT code for the band gap and the permittivities, and pydefect 0.10.1 for the correction"}, "notes": ["Charges from +1 to −1 were calculated, in a supercell of 162 atoms whose images lie 10.8 Å apart. There, at one mean-value k-point, away from Γ, VASP relaxed nine defect structures with PBEsol, and then, with r²SCAN+rVV10, the best at each charge that the defect held. A relaxation stops, often at its first step in the second functional, once it is predicted to gain under 4 meV more in the first or 8 meV in the second, and that gain is counted. One that runs out of steps may have up to 50 meV left. The size correction (after Kumagai and Oba) uses a static permittivity of 25 to 31 by axis.", "Only the nearest neighbours are listed, so longer bonds may be left out.", "In such a compound of Ta, HSE06's gap may be too wide as well as too narrow, and the levels' depths err with it.", "The remaining notes are on the crystal's structure and ground state.", "In a wide-gap oxide of Ti, V, Nb, Ta, Mo or W, the gap in r²SCAN+rVV10 is typically 0 to 15% below the measured edge of absorption, by our tests."], "caution": "Some of these results are doubtful; see the notes after them.", "structure": {"cell": {"a": 6.228, "c": 20.575}, "sites": [["Ta", "12i", 0.0015, 0.3615, 0.1588], ["Te", "4f", "1/3", "2/3", 0.5123], ["O", "4f", "1/3", "2/3", 0.1384], ["O", "4f", "1/3", "2/3", 0.6672], ["O", "6h", 0.036, 0.415, 0.25], ["O", "12i", 0.0007, 0.7536, 0.1567], ["O", "12i", 0.057, 0.6324, 0.561]], "relaxed_in": "r²SCAN+rVV10", "starting_structure": "a guess, made by putting other elements into another crystal's structure, and relaxing or resizing it with learned potentials"}, "values": {"host_band_gap_eV": 4.33, "stable_charges": [1, 0], "further_charges_may_be_stable": true, "transition_levels": [{"charges": "+1/0", "above_valence_band_eV": null, "below_conduction_band_eV": null}]}, "ground_state": {"method": "r²SCAN+rVV10", "program": "our DFT code", "energy_above_hull_meV_per_atom": 0, "magnetic_order": "none"}, "notes_on_the_results": {"notes": ["VASP then ran HSE06 on two of the defect's structures and on the perfect cell, with the atoms held. Those are the states that were stable in r²SCAN or might become so, with any other spin that lay lowest in PBEsol but that neither of the two could hold, and the hybrid hasn't tested any other charge. The valence-band top is the perfect cell's highest level, moved by r²SCAN's step from its k-point to the true top, and the gap of 4.3 eV is HSE06's by our DFT code. These values leave out spin–orbit coupling, which narrows the ground state's gap by 0.05 eV.", "As the Fermi level rises through the gap, the defect's charge goes from +1 to 0. (+1/0) isn't settled: at a charge of 0, the study in r²SCAN, with self-interaction taken out, traps its electron, and the hybrid binds it less than that study does, and by under 0.6 eV if at all, on a structure from that study. It isn't known whether the defect can turn negative.", "Counting from the valence-band top, the study from r²SCAN+rVV10's energies, in the same gap, has (+1/0) at 4.10 eV. That study's energy at a charge of 0 isn't plain r²SCAN's, whose self-interaction tends to spread a carrier. The trapped electron's energy is taken from its orbital, as calculated in the same structure without that carrier.", "At a charge of +1, it has 6 O at 1.88 to 2.28 Å, where Te had 3 O at 1.91 Å.", "Where Ta has a partly filled d or f shell, its levels are less sure, since its structures and spins come from semilocal functionals, and a hybrid too can misplace such a shell. At a charge of −1 the extra electrons spread widely from each of the search's usual starting structures that settled in PBEsol, whose conduction band lies too low. So three distorted starting structures were relaxed again at a k-point where that band lies 0.07 eV higher. None gave a settled structure with those electrons localised in the gap. A DX centre isn't ruled out.", "These further numbers aren't settled. A state at a charge of 0 isn't counted, since a carrier is bound less than in r²SCAN with its self-interaction taken out. If it is counted, then by HSE06's own states, at +1 and 0, (+1/0) lies 0.12 eV below the conduction-band bottom.", "No starting structure put a second electron into the first one's distortion, so a state with two may lie lower than any here, which would deepen its level or add one."], "on_the_method": {"known_error": "This sort of defect wasn't checked systematically, but donors' levels deeper than 0.1 eV were 0.3 eV from measured ones on average, and anion vacancies' 0.5 eV."}}, "run_times": {"this_property": ["Our DFT code, r²SCAN single point, 2 runs (54 atoms): 13 s (32 k-points) and 17 s (72 k-points) on 16 vCPUs.", "Our DFT code, r²SCAN single point with band energies, 4 runs (54 atoms): from 15 s (50 k-points, bands at 4 k-points) to 25 s (32 k-points, bands at 25 k-points) on 16 vCPUs (AMD EPYC), summing to 86 s.", "Our DFT code, HSE06 single point with band energies (54 atoms, 9 k-points, bands at 3 k-points): 2.7 min on 32 vCPUs (AMD EPYC).", "Our DFT code, r²SCAN DFPT Γ-point phonons, permittivity and Born charges with their ground state (54 atoms, 32 k-points, further k-points of its own for the field's response): 5.2 min on 16 vCPUs (AMD EPYC).", "pydefect, finite-size charge corrections, 16 runs: 2 to 16 s each on 4 vCPUs, summing to 64 s.", "Its runs, timed or not, include those on the perfect crystal, and the semilocal search for the defect's structures."]}}